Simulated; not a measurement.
{"formula": "Ag5SbS4", "space_group": "Cmc2_1", "property": "surface energy and band edges", "of": {"face": "(1 1 1)", "terminations": ["Ag, with AgS at 0.60 Å beneath it as cut", "S, with Ag at 0.08 Å beneath it as cut"]}, "method": {"name": "r²SCAN on a slab", "program": "dft"}, "notes": ["The cut breaks 9.9 Ag–S (2.53 to 3.00 Å) bonds per nm², besides 6.2 Ag–Ag (2.87 to 3.21 Å) and 3.7 Ag–S (3.10 to 3.39 Å) contacts, for the two new faces together.", "The slab's two sides differ, so its energy and stress are their means, and any pair of numbers is in the order of the terminations.", "The slab is bare and stoichiometric. A learned potential (PET-OMat) chose its cut and starting positions, from which r²SCAN relaxed it, with its middle held.", "The values leave out spin–orbit coupling.", "The remaining notes are on the crystal's structure and ground state.", "r²SCAN puts Cu's and Ag's filled d levels too high, so such a compound's gap is typically 0.6 to 1.1 eV too narrow, and can close."], "caution": "Some of these results are doubtful; see the notes after them.", "values": {"mean_surface_energy_J_per_m2": null, "ionisation_energy_eV": null, "electron_affinity_eV": null}, "structure": {"cell": {"a": 7.79, "b": 12.387, "c": 8.811}, "sites": [["Ag", "4a", 0, 0.1426, 0], ["Ag", "8b", 0.1927, 0.0592, 0.3485], ["Ag", "8b", 0.1845, 0.3776, 0.161], ["Sb", "4a", 0, 0.3267, 0.5645], ["S", "4a", 0, 0.0254, 0.6522], ["S", "4a", 0, 0.4843, 0.9713], ["S", "8b", 0.2318, 0.2659, 0.3974]], "relaxed_in": "r²SCAN", "starting_structure": "a measured one from the Crystallography Open Database", "slab": {"atoms": 60, "thickness_A": 15.8, "surface_cell": {"a": 7.32, "b": 11.45, "gamma": 73.9}}}, "ground_state": {"method": "r²SCAN", "program": "dft", "energy_above_hull_meV_per_atom": 8, "magnetic_order": "none"}, "notes_on_the_results": {"notes": ["More than 3.5 Å below the face, neighbouring atoms move 0.9 Å against each other as the slab relaxes, so it may no longer be a piece of this crystal. So its figures are unreliable, and none is given as a value."], "on_the_method": {"known_error": "None applies, since it gives no value."}}, "run_times": {"this_property": ["The learned potential PET-OMat, first guess at the structure, which DFT may not use (20 atoms): 7 s on 4 vCPUs (Intel Xeon).", "The learned potential PET-OMat, screening and relaxations of candidate slabs, 4 runs (at most 128 atoms): from 2.4 min (1 face) to 12 min (15 faces) on 16 vCPUs (AMD EPYC), summing to 21 min.", "r²SCAN relaxation in a fixed cell, 6 runs (cell with vacuum): from 38 s (40 atoms, 6 k-points, 6 steps) to 1.7 min (60 atoms, 6 k-points, 8 steps) on 16 vCPUs (AMD EPYC), summing to 6.1 min.", "r²SCAN single point, 13 runs: from 18 s (40 atoms, 9 k-points, cell with vacuum) to 6.8 min (120 atoms, 20 k-points, cell with vacuum) on 16 vCPUs (AMD EPYC), summing to 20 min.", "r²SCAN single point, 7 runs: from 18 s (20 atoms, 3×3×3 k-mesh) to 47 s (40 atoms, 4 k-points, cell with vacuum) on 4 vCPUs (AMD EPYC), summing to 4.1 min.", "r²SCAN single point with band energies, 3 runs (cell with vacuum): from 94 s (60 atoms, 6 k-points, bands at 17 k-points) to 3.6 min (100 atoms, 6 k-points, bands at 14 k-points) on 16 vCPUs (AMD EPYC), summing to 6.9 min.", "r²SCAN single point with band energies, 2 runs (20 atoms, bands at 1 k-point): 19 s (3×3×3 k-mesh) and 24 s (45 k-points) on 4 vCPUs (AMD EPYC).", "HSE06 single point with band energies (20 atoms, 45 k-points, bands at 1 k-point): 64 s on 16 vCPUs (AMD EPYC).", "HSE06 single point, 2 runs (cell with vacuum): 86 s (40 atoms, 4 k-points) and 1.8 min (60 atoms, 2 k-points) on 16 vCPUs (AMD EPYC).", "Together these used 16 vCPU-hours.", "These runs were for 6 cuts of its faces together."]}}